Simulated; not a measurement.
{"material": "amorphous SiO₂/largely crystalline HfO₂ with an oxide layer of 75% Ba and 25% Gd", "family": "dipole layers between amorphous silica and largely crystalline hafnia", "design": {"dopant": "Gd", "codopant": "Ba", "share": 75}, "added_cations_1e14_per_cm2": {"Ba": 5.44, "Gd": 1.81}, "method": "Learned potentials made this structure. NEP89 quenched the two films, and PET-MAD relaxed them, and then, with every mass set to 25 u, melted the middle of the stack at 5000 K, held it at 3200 K for 4.5 ps, cooled it to 1400 K in 9 ps and then to 100 K, and relaxed it. r²SCAN in VASP at 420 eV (PAW, Γ point, dipole correction) then relaxed it for up to 12 steps, towards 0.12 eV/Å. Atoms tagged 0 stayed where the potentials put them, and those tagged 2 moved as one body. A threshold shift is the vacuum step of a blank, which is the same stack with a layer of HfO₂, less this stack's. The learned potential is poor for open 4f shells, so it melted Y in place of Gd, and only the DFT relaxation tells the two apart. There Gd is trivalent, with its 4f electrons held in the core, so their levels are left out of the gap. Our DFT code has no PAW file of Eu, Gd or Yb with 4f in the core, so VASP calculated these cells. The undoped ones are our DFT code's.", "check_against_measurements": "This method missed its check: for six elements, differences between mean shifts were 0.32 V off, where 0.25 was allowed and predicting no change gives 0.44. That supports a large change's direction, and not its size. The other quantities are unchecked. No measured shift was compared for Ba. Measured with Gd alone, in other stacks: about −0.35 V from a cap of unknown dose, though +0.11 V without the gate's silicon overlayer (Caraveo-Frescas et al., Applied Physics Letters, 2012).", "limits": "There is no silicon channel, gate metal or fixed charge, and the layer was put at the interface by hand. The potentials have no explicit long-range electrostatics. PET-MAD's energies favour large dipoles more than r²SCAN's do, so it probably exaggerates differences between layers. The slab's free faces can set its gap. The melt's height is fixed by an assumed volume for each oxide, which the added thickness mostly repeats.", "note": "This is one small glass. Its step scatters from glass to glass by 0.6 to 1.2 V, depending on the layer, so only the mean of many is a prediction. A state's shares are of its weight inside VASP's PAW spheres, and another division would give other shares.", "zero_of_the_shifts": "The blank only adds HfO₂ to HfO₂, which should shift nothing, yet its vacuum step lies 0.26 ± 0.05 V from that of the stack with no layer, for an unknown cause. So the zero of these shifts is unsure by about that much, and those from the blank were mostly more negative than the measured ones.", "threshold_shift_of_all_cells_V": {"mean": -1.005, "standard_error": 0.079, "cells": 126, "mean_from_the_stack_with_no_layer": -0.74}, "r2SCAN": {"vacuum_step_hafnia_less_silica_eV": -0.6, "slab_gap_eV": 3.993, "highest_filled_state_shares": {"Si": 0.01, "O": 0.98, "Hf": 0.0, "Ba": 0.01, "Gd": 0.0}, "lowest_empty_state_shares": {"Si": 0.03, "O": 0.28, "Hf": 0.55, "Ba": 0.08, "Gd": 0.06}, "threshold_shift_V": -1.422, "largest_force_left_eV_per_angstrom": 0.074, "dopants": {"Ba": {"effective_coordination_number": 5.75, "oxygen_bond_angstrom": 2.704, "share_of_its_oxygens_on_Si": 0.52, "share_of_its_oxygens_on_Hf": 0.48}, "Gd": {"effective_coordination_number": 4.35, "oxygen_bond_angstrom": 2.211, "share_of_its_oxygens_on_Si": 0.67, "share_of_its_oxygens_on_Hf": 0.33}}, "Si_O_Si_bridges": 44, "oxygens_on_one_Si": 9, "O_O_bonds": 0}, "structure_from_the_learned_potentials": {"cell_angstrom": [10.5, 10.5, 30.0], "elements": "Si O Si O Si O Si Si O O O Si O Si O O O Si O O O O Si O Si O O O O Si O O O O O O Si Si Si Si Si O O O O O Si O O O O O O O O O Si O O O Si Si O O O Si O Si O O Si Si O O Hf Hf O O Hf O Hf O O O O Hf Hf O Hf O Hf O O Hf O O O O O Hf O Hf O O O O Hf O O O O Hf O O Hf O O Hf Hf O O Hf O Hf Hf O Hf O O O Hf O O O Hf O O O O O O Hf Hf O Ba O Ba Ba O O Ba O O Gd Ba O Gd O Ba O O", "tags": "01010000111111011111110110011001001011101000011110000010000101001101001012122112212112211222111221112121111122121111221112221212122122122212122211111111111111111", "positions_angstrom": [[3.743, 9.258, 7.477], [4.767, 2.962, 11.43], [0.996, 9.025, 6.635], [3.117, 1.256, 10.22], [5.669, 6.847, 7.643], [3.729, 0.395, 7.69], [1.188, 6.043, 6.316], [9.689, 3.949, 6.084], [6.883, 9.852, 12.437], [10.41, 9.893, 15.024], [9.518, 3.72, 12.747], [8.738, 1.07, 9.536], [1.454, 7.381, 10.484], [1.486, 3.92, 10.927], [6.398, 7.084, 9.068], [3.769, 7.528, 18.292], [5.394, 2.138, 13.928], [4.378, 7.185, 13.638], [0.218, 4.447, 10.065], [8.569, 10.159, 10.287], [6.093, 4.432, 13.144], [1.486, 2.457, 11.66], [3.985, 4.706, 6.437], [9.177, 1.187, 13.313], [2.135, 0.734, 11.549], [5.349, 4.508, 5.512], [6.988, 3.467, 7.345], [9.271, 2.083, 10.669], [0.748, 7.16, 13.208], [10.188, 5.199, 8.75], [9.614, 4.097, 7.712], [1.075, 0.353, 12.867], [8.946, 6.193, 9.035], [3.477, 3.138, 6.676], [1.681, 5.124, 12.046], [4.702, 2.614, 8.757], [5.868, 2.909, 12.604], [6.834, 5.79, 12.616], [3.858, 2.675, 10.122], [4.295, 1.884, 7.373], [8.871, 2.368, 12.231], [2.595, 9.152, 6.328], [4.532, 5.652, 7.688], [8.241, 4.316, 5.379], [0.747, 9.041, 8.246], [2.801, 3.907, 9.972], [1.746, 6.808, 12.025], [7.955, 7.869, 10.978], [7.939, 6.16, 13.707], [8.18, 1.117, 6.341], [0.695, 7.567, 5.969], [9.844, 1.242, 8.35], [0.072, 10.287, 6.147], [0.232, 5.026, 5.498], [1.602, 9.935, 10.615], [2.716, 5.594, 5.912], [6.854, 4.629, 6.194], [5.634, 1.477, 6.56], [7.288, 1.22, 8.752], [7.251, 2.36, 12.054], [9.772, 1.103, 6.699], [8.193, 9.337, 11.65], [5.046, 8.304, 7.14], [3.22, 8.6, 8.87], [7.296, 5.479, 11.065], [7.695, 6.637, 9.986], [6.85, 6.189, 6.704], [1.678, 8.736, 9.566], [0.929, 5.877, 7.927], [10.278, 2.436, 5.9], [10.168, 10.388, 13.518], [7.044, 1.832, 7.256], [8.829, 5.918, 18.411], [3.024, 3.14, 22.608], [5.434, 2.92, 20.006], [1.776, 6.632, 24.194], [5.879, 4.886, 24.618], [6.445, 7.123, 19.768], [2.973, 10.489, 20.52], [0.629, 4.882, 24.621], [1.776, 3.134, 24.194], [1.753, 0.932, 17.493], [8.274, 3.133, 22.609], [5.746, 2.187, 18.007], [9.475, 4.867, 20.978], [9.688, 8.382, 23.09], [7.026, 3.134, 24.195], [5.644, 6.89, 12.616], [2.536, 3.799, 20.491], [0.632, 8.382, 24.615], [4.438, 8.386, 23.09], [5.553, 10.136, 22.805], [1.514, 9.243, 20.055], [2.02, 7.494, 19.267], [4.22, 8.717, 20.904], [0.631, 1.384, 24.617], [8.273, 6.637, 22.608], [9.61, 1.323, 20.946], [9.315, 0.191, 18.54], [5.224, 8.582, 19.239], [3.072, 4.887, 24.567], [8.174, 6.421, 20.288], [0.302, 6.63, 22.805], [6.968, 4.297, 20.1], [8.04, 3.147, 16.571], [4.118, 0.429, 15.84], [8.325, 10.23, 20.347], [7.105, 1.593, 20.228], [0.304, 3.134, 22.804], [3.022, 10.133, 22.607], [4.343, 4.472, 20.966], [9.689, 4.882, 23.091], [1.755, 1.743, 20.312], [1.044, 7.607, 17.618], [0.438, 1.576, 18.807], [7.287, 0.204, 16.164], [8.323, 1.388, 24.566], [1.775, 10.132, 24.192], [3.73, 1.531, 17.429], [4.399, 1.482, 21.032], [10.401, 5.05, 15.829], [9.689, 1.385, 23.091], [5.88, 1.384, 24.62], [7.024, 6.635, 24.193], [8.501, 3.117, 20.584], [3.073, 8.384, 24.565], [7.568, 1.419, 17.656], [3.072, 1.386, 24.56], [9.0, 8.308, 20.653], [8.32, 4.885, 24.563], [4.438, 4.885, 23.091], [6.908, 9.759, 18.994], [8.324, 8.385, 24.567], [8.272, 10.136, 22.609], [9.497, 4.307, 17.427], [5.552, 3.135, 22.806], [3.023, 6.635, 22.608], [5.881, 8.387, 24.617], [4.643, 8.67, 14.21], [0.3, 10.133, 22.805], [1.887, 5.546, 19.812], [4.44, 1.384, 23.089], [7.026, 10.134, 24.196], [5.552, 6.636, 22.803], [2.349, 9.051, 15.673], [3.451, 0.434, 12.502], [9.184, 8.596, 16.935], [2.64, 2.237, 14.142], [9.458, 9.214, 12.63], [0.75, 3.49, 18.142], [4.791, 9.31, 11.091], [9.074, 2.666, 18.714], [3.232, 7.349, 12.418], [9.968, 5.497, 13.757], [2.399, 5.218, 16.916], [3.614, 3.153, 18.962], [5.847, 0.022, 14.492], [4.044, 10.384, 18.815], [5.833, 4.25, 15.779], [3.993, 6.135, 14.775], [3.596, 3.145, 16.248]]}, "structure_after_r2SCAN": {"cell_angstrom": [10.5, 10.5, 30.0], "elements": "Si O Si O Si O Si Si O O O Si O Si O O O Si O O O O Si O Si O O O O Si O O O O O O Si Si Si Si Si O O O O O Si O O O O O O O O O Si O O O Si Si O O O Si O Si O O Si Si O O Hf Hf O O Hf O Hf O O O O Hf Hf O Hf O Hf O O Hf O O O O O Hf O Hf O O O O Hf O O O O Hf O O Hf O O Hf Hf O O Hf O Hf Hf O Hf O O O Hf O O O Hf O O O O O O Hf Hf O Ba O Ba Ba O O Ba O O Gd Ba O Gd O Ba O O", "tags": "01010000111111011111110110011001001011101000011110000010000101001101001012122112212112211222111221112121111122121111221112221212122122122212122211111111111111111", "positions_angstrom": [[3.743, 9.258, 7.477], [4.759, 3.163, 11.328], [0.996, 9.025, 6.635], [3.114, 1.336, 10.222], [5.669, 6.847, 7.643], [3.729, 0.395, 7.69], [1.188, 6.043, 6.316], [9.689, 3.949, 6.084], [6.845, 10.056, 12.277], [10.319, 10.146, 15.004], [9.559, 3.855, 12.742], [8.738, 1.163, 9.538], [1.388, 7.413, 10.431], [1.485, 3.999, 10.897], [6.398, 7.084, 9.068], [3.493, 8.203, 18.046], [5.122, 2.539, 13.904], [4.32, 7.481, 13.54], [0.187, 4.499, 10.09], [8.751, 10.274, 10.322], [5.879, 4.771, 13.065], [1.445, 2.526, 11.598], [3.985, 4.706, 6.437], [9.14, 1.314, 13.191], [2.126, 0.826, 11.552], [5.349, 4.508, 5.512], [6.988, 3.467, 7.345], [9.068, 2.304, 10.619], [0.783, 7.286, 13.143], [10.188, 5.199, 8.75], [9.614, 4.097, 7.712], [1.022, 0.407, 12.798], [8.946, 6.193, 9.035], [3.477, 3.138, 6.676], [1.749, 5.21, 11.992], [4.702, 2.614, 8.757], [5.735, 3.226, 12.6], [6.754, 6.06, 12.605], [3.829, 2.766, 10.086], [4.295, 1.884, 7.373], [8.794, 2.564, 12.218], [2.595, 9.152, 6.328], [4.532, 5.652, 7.688], [8.241, 4.316, 5.379], [0.747, 9.041, 8.246], [2.746, 3.96, 9.87], [1.765, 6.893, 11.96], [7.98, 8.012, 10.879], [7.826, 6.368, 13.745], [8.18, 1.117, 6.341], [0.695, 7.567, 5.969], [9.844, 1.242, 8.35], [0.072, 10.287, 6.147], [0.232, 5.026, 5.498], [1.679, 9.98, 10.606], [2.716, 5.594, 5.912], [6.854, 4.629, 6.194], [5.634, 1.477, 6.56], [7.288, 1.22, 8.752], [7.171, 2.641, 12.242], [9.772, 1.103, 6.699], [8.179, 9.458, 11.614], [5.046, 8.304, 7.14], [3.22, 8.6, 8.87], [7.318, 5.639, 11.12], [7.719, 6.719, 9.972], [6.85, 6.189, 6.704], [1.682, 8.771, 9.565], [0.929, 5.877, 7.927], [10.278, 2.436, 5.9], [10.099, 10.518, 13.466], [7.044, 1.832, 7.256], [8.558, 6.498, 18.224], [2.668, 3.776, 22.392], [5.125, 3.521, 19.826], [1.42, 7.268, 23.978], [5.523, 5.522, 24.402], [6.173, 7.75, 19.424], [2.666, 11.085, 20.344], [0.273, 5.518, 24.404], [1.42, 3.77, 23.978], [1.464, 1.6, 17.376], [7.918, 3.769, 22.392], [5.492, 2.733, 17.834], [9.122, 5.493, 20.779], [9.332, 9.018, 22.874], [6.67, 3.77, 23.978], [5.649, 7.238, 12.572], [2.211, 4.36, 20.265], [0.276, 9.018, 24.398], [4.082, 9.022, 22.874], [5.197, 10.772, 22.588], [1.205, 9.88, 19.794], [1.804, 8.099, 19.125], [3.898, 9.291, 20.688], [0.275, 2.02, 24.401], [7.917, 7.273, 22.391], [9.292, 1.949, 20.756], [8.999, 0.783, 18.397], [4.929, 9.224, 19.031], [2.716, 5.523, 24.35], [7.848, 7.035, 20.082], [-0.054, 7.266, 22.588], [6.648, 4.912, 19.856], [7.869, 3.678, 16.416], [3.848, 0.842, 15.753], [7.982, 10.873, 20.185], [6.774, 2.225, 20.151], [-0.052, 3.77, 22.588], [2.666, 10.769, 22.39], [4.013, 5.053, 20.752], [9.333, 5.518, 22.875], [1.465, 2.295, 20.199], [0.795, 8.068, 17.51], [0.139, 2.132, 18.732], [7.043, 0.713, 16.019], [7.967, 2.023, 24.35], [1.419, 10.768, 23.975], [3.469, 2.046, 17.282], [4.06, 2.101, 20.831], [10.334, 5.38, 15.801], [9.333, 2.021, 22.874], [5.524, 2.02, 24.403], [6.668, 7.271, 23.977], [8.165, 3.742, 20.39], [2.717, 9.02, 24.348], [7.314, 1.945, 17.48], [2.716, 2.022, 24.343], [8.636, 8.931, 20.449], [7.964, 5.521, 24.346], [4.082, 5.521, 22.875], [6.574, 10.457, 18.831], [7.968, 9.021, 24.35], [7.916, 10.772, 22.393], [9.276, 4.845, 17.363], [5.196, 3.771, 22.59], [2.667, 7.271, 22.391], [5.525, 9.023, 24.401], [4.508, 8.976, 14.096], [-0.056, 10.769, 22.588], [1.683, 6.178, 19.663], [4.085, 2.02, 22.872], [6.67, 10.77, 23.979], [5.196, 7.272, 22.587], [2.232, 9.331, 15.581], [3.433, 0.637, 12.545], [8.971, 9.091, 16.936], [2.319, 2.512, 14.125], [9.364, 9.279, 12.692], [0.49, 4.107, 18.306], [4.762, 9.536, 11.012], [8.782, 3.217, 18.56], [3.239, 7.506, 12.26], [9.875, 5.723, 13.723], [2.234, 5.68, 16.883], [3.327, 3.714, 18.754], [5.576, 0.416, 14.358], [3.759, 10.976, 18.66], [5.614, 4.684, 15.702], [3.91, 6.47, 14.699], [3.338, 3.606, 16.056]]}, "run_times": ["melt and quench of 2 cells with the learned potential PET-MAD, 64 runs (161 atoms): 1,948 to 7,378 s each on 4 vCPUs (AMD EPYC, Intel Xeon).", "r²SCAN relaxation in VASP, 126 runs (161 atoms): 1,208 to 7,001 s each on 16 vCPUs (AMD EPYC, Intel Xeon).", "HSE06 single point in VASP, 4 runs (161 atoms): 1,937 to 2,268 s each on 16 vCPUs (AMD EPYC)."]}